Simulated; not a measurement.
{"formula": "CsInUTe3", "space_group": "P2_1/m", "property": "Bader charges", "method": {"name": "r²SCAN+rVV10, with Bader's analysis of the density", "program": "our DFT code", "known_error": "In our tests on over 100 crystals, our DFT code's and VASP's mean charges of an element differed by 0.01 e in the median, and by about 0.3 e at most, in perchlorates, where our DFT code's match a calculation with all the electrons."}, "notes": ["Sites are numbered by element in the order of the structure's list, and are given only where an element's atoms differ by 0.05 e or more.", "A Bader charge is not an oxidation state: in a salt it's usually smaller, and in an alloy it also counts how the atoms share the space.", "Our own script averages the atoms' charges, and gives any maximum of the density on a bond between two like atoms of a non-metal or metalloid to those atoms.", "Electrons between the atoms, as in an electride, count as an atom's unless the density has a maximum there.", "The values leave out spin–orbit coupling.", "The remaining notes are on the crystal's structure and ground state.", "A partly filled 5f shell has several states in r²SCAN, and a calculation can end in one that is up to 0.1 eV per atom above the lowest, with another gap and another ranking of the magnetic orders. In our tests, r²SCAN's volumes for metals with moments on uranium ran from 4% too small to 7% too large.", "DFT can miss strong correlation in the 5f bands of uranium, so the real states at the Fermi level may be quite different.", "r²SCAN+rVV10 can give a metal moments that are too large, or that the real one lacks, and can choose the wrong order."], "caution": "The crystal's structure or ground state is in some doubt; see the notes after the results.", "structure": {"cell": {"a": 10.606, "b": 4.349, "c": 10.614, "beta": 105.67}, "sites": [["Cs", "2e", 0.1787, 0.25, 0.2208], ["In", "2e", 0.1076, 0.25, 0.5549], ["U", "2e", 0.6474, 0.25, 0.1594], ["Te", "2e", 0.1376, 0.25, 0.8376], ["Te", "2e", 0.5635, 0.25, 0.8553], ["Te", "2e", 0.6973, 0.25, 0.4566]], "relaxed_in": "r²SCAN+rVV10", "starting_structure": "a calculated one from the Alexandria database"}, "values": {"mean_charges_e": {"Cs": 0.77, "In": 0.43, "U": 1.73, "Te": -0.98}, "charges_of_unlike_sites_e": {"Te1": -1.04, "Te2": -1.07, "Te3": -0.82}, "mean_basin_volumes_Å3": {"Cs": 39.6, "In": 27.0, "U": 23.3, "Te": 48.4}}, "ground_state": {"method": "r²SCAN+rVV10", "program": "our DFT code", "energy_above_hull_meV_per_atom": 18, "magnetic_order": "ferromagnetic", "kind_of_order_is_decided_in_this_method": false}, "notes_on_the_results": {"notes": ["The remaining notes are on the crystal's structure and ground state.", "The ground state's moments on uranium are the spins alone, without the orbital moments that spin–orbit coupling brings. The real moments on uranium, and their order, may be quite different, and in many such metals they vanish.", "The magnetic order is undecided, since an order that lay near or below parallel spins in rougher runs has no final run on this structure.", "A distortion to a lower symmetry strains the crystal by up to 0.5% and shifts atoms by up to 0.03 Å, which is averaged out in the structure that is given."]}, "run_times": {"this_property": ["Our DFT code, r²SCAN+rVV10 single point with Bader charges, with its SCF unconverged (24 atoms, 90 k-points, spin-polarised): 20 min on 16 vCPUs (AMD EPYC).", "Our DFT code, r²SCAN+rVV10 single point with Bader charges (24 atoms, 90 k-points, spin-polarised): 34 min on 32 vCPUs (Intel Xeon).", "Together these used 23 vCPU-hours."]}}